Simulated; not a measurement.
{"formula": "CdSe", "space_group": "I4/m", "property": "refractive index and optical absorption", "method": {"name": "r²SCAN+rVV10 by independent particles, moved to HSE06's gap, without excitons, local fields, phonons or spin–orbit coupling", "program": "dft", "known_error": "In our tests on 54 crystals with direct gaps over 1.2 eV, it missed the refractive index measured below the gap by 3% on average, while Abbe numbers were about a quarter too high, and absorption near the edge was often only half the measured."}, "notes": ["The onsets share the error of HSE06's gap. In our tests on 150 semiconductors to which it gave 1 to 4 eV, HSE06 missed the measured gap by 0.3 eV on average, and was up to about 1 eV too narrow in ionic ones.", "The remaining notes are on the crystal's structure and ground state.", "The gap in r²SCAN+rVV10 is typically 20 to 30% too narrow, by our tests."], "caution": "Some of these results are doubtful; see the notes after them.", "structure": {"cell": {"a": 11.184, "c": 4.316}, "sites": [["Cd", "8h", 0.1218, 0.3002, 0], ["Se", "8h", 0.1083, 0.7238, 0]], "relaxed_in": "r²SCAN+rVV10", "starting_structure": "a calculated one from the Alexandria database"}, "values": {"refractive_index_at_long_wavelengths": 2.31, "electronic_permittivity": 5.34, "refractive_index_at_589_nm": 2.63, "refractive_index_at_589_nm_by_polarisation": {"across c": 2.69, "along c": 2.53}, "birefringence_at_long_wavelengths": 0.002, "birefringence_at_589_nm": 0.156, "abbe_number": null, "onset_of_direct_absorption_at_1_per_μm_eV": 1.79, "onset_above_band_gap_eV": 0.1, "onset_of_direct_absorption_at_10_per_μm_eV": 2.9, "direct_absorption_at_589_nm_per_μm": 2.6, "efficiency_of_an_ideal_solar_cell_0.5_μm_thick_by_direct_absorption_percent": 25.0}, "measured": ["Measured on CdSe (phase not stated): electronic permittivity 6.2 (optical frequency).", "Measured on CdSe (P63mc): electronic permittivity 6.1.", "Measured on CdSe (P63mc): electronic permittivity 5.8 (from reflectivity near 600 cm-1, infrared reflection).", "Measured on CdSe (phase not stated): refractive index 2.45 (wavelength region 1-8 um).", "Measured on CdSe (wurtzite, P63mc): refractive index 2.5 (at 1400 nm, in the basal plane, 300 K).", "Measured on CdSe (P63mc): refractive index 2.54 (at 1150 nm, along c).", "Measured on CdSe (P63mc): refractive index 2.56 (low-intensity index).", "Measured on CdSe (P63mc): refractive index 2.6448 (at 800 nm, in the basal plane, 295 K, minimum deviation).", "Measured on CdSe (hexagonal, P63mc): refractive index 2.471 (single crystal, at 3390 nm, along c).", "Measured on CdSe (phase not stated): refractive index 2.45 (over 1-8 um).", "Measured on CdSe (P63mc): refractive index 2.4682 (at 2000 nm, in the basal plane, 295 K, minimum deviation).", "Measured on CdSe (P63mc): size of the birefringence 0.0195 (single crystal, at 2600 nm).", "Measured on CdSe (wurtzite, P63mc): size of the birefringence 0.019 (single crystal)."], "ground_state": {"method": "r²SCAN+rVV10", "program": "dft", "energy_above_hull_meV_per_atom": 133, "magnetic_order": "none"}, "notes_on_the_results": {"notes": ["Every transition is moved up by 0.49 eV, which makes the least direct gap 1.69 eV, as in HSE06. That is also its band gap.", "The transition across r²SCAN+rVV10's least direct gap, at Γ, is allowed: its Kane energy 2|p|²/m is 2.44 eV, as a mean over polarisations (0.00 across c and 7.3 along c).", "Some polarisation reaches 1 per μm at 1.70 eV, and at 2.10 eV all of them do, a spread of 0.40 eV. By axis, it is first reached at 2.10 eV across c and 1.70 eV along c.", "Up to 9 eV, the mean ε₂, smoothed by 0.1 eV, has peaks of 7.5 at 4.8 eV, 5.9 at 7.1 eV and 5.2 at 7.9 eV.", "Light of 589 nm lies above the direct gap, so the index there is the real part of a complex one, which we haven't tested and which can change fast with the wavelength. The mean index rises by 0.0477 from 656 to 486 nm, for an Abbe number of 34.2, which doesn't count, since the crystal absorbs at or near those wavelengths.", "Sunlight (AM1.5G) offers 22.9 mA/cm² above the band gap of 1.69 eV, of which a film 500 nm thick on a mirror, with no reflection at its front, absorbs 19.6. With only the radiative loss of a perfect absorber with that gap, a film's efficiency would be 25.0%.", "Spin–orbit coupling, which is left out, narrows the band gap by 0.05 eV, and may move the onsets by as much.", "The remaining notes are on the crystal's structure and ground state.", "The crystal lies 133 meV per atom above another structure of this formula, a measured one (COD 9016056) in space group P6_3mc."]}, "run_times": {"this_property": ["HSE06 single point with band energies (8 atoms, 81 k-points, bands at 2 k-points): 23 s on 16 vCPUs (AMD EPYC).", "r²SCAN+rVV10 single point with independent-particle optics (8 atoms, 81 k-points, 119 bands, k·p interpolation between the k-points): 66 s on 4 vCPUs (Intel Xeon).", "r²SCAN+rVV10 single point with independent-particle optics (8 atoms, 81 k-points, 1 k-point for the optics, 14 empty bands): 31 s on 4 vCPUs (Intel Xeon).", "Together these used 13 vCPU-minutes."]}}